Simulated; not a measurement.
{"formula": "Mg3AgGa", "space_group": "C2/m", "property": "relaxed structure and formation energy", "method": {"name": "r²SCAN", "program": "dft", "known_error": "On alloys and other crystals with few anions or none in our tests, it missed measured formation enthalpies by 0.05 eV per atom and volumes by 1.5% on average. Its competing phases and elements may have used any of our builds. Put on one zero, their energies agreed within 0.13 meV per atom in nine of ten, but about one magnetic run in fifty ended in another state."}, "notes": ["The hull is built from a list of measured and predicted phases of these elements, in the same method. Most of those were relaxed by a learned potential and then loosely by DFT, which in a few left the potential's cell as it was.", "In our tests the cohesive energies of 22 transition metals missed by 0.4 eV per atom on average, and a compound carries its elements' errors in proportion.", "The states at the Fermi level are averaged over about 0.1 eV.", "A label such as Mg1 counts that element's sites, in the structure's order.", "The formation energy is relative to hcp Mg, fcc Ag and α-Ga.", "Our list of phases has no other structure of this formula, so none was compared."], "structure": {"cell": {"a": 10.448, "b": 4.833, "c": 7.982, "beta": 107.71}, "sites": [["Mg", "4i", 0.0708, 0, 0.3497], ["Mg", "4i", 0.2497, 0, 0.747], ["Mg", "4i", 0.4279, 0, 0.1449], ["Ag", "4i", 0.1404, 0, 0.0349], ["Ga", "4i", 0.3652, 0, 0.4623]], "relaxed_in": "r²SCAN", "before_relaxation": {"source": "a calculated one from the Alexandria database", "space_group": "C2/m", "cell": {"a": 10.09, "b": 4.392, "c": 8.933, "beta": 95.98}, "sites": [["Mg", "4i", 0.0608, 0, 0.3554], ["Mg", "4i", 0.2532, 0, 0.7515], ["Mg", "4i", 0.4309, 0, 0.1374], ["Ag", "4i", 0.1419, 0, 0.0571], ["Ga", "4i", 0.3616, 0, 0.4422]]}}, "values": {"formation_energy_eV_per_atom": -0.115, "energy_above_hull_meV_per_atom": 61, "cohesive_energy_eV_per_atom": 2.28, "band_gap_eV": 0.0, "states_at_fermi_level_per_eV_per_atom": 0.33, "unenhanced_sommerfeld_coefficient_mJ_per_K2_per_mol_of_atoms": 0.77, "density_g_per_cm3": 4.33, "volume_Å3_per_atom": 19.2, "magnetic_order": "none", "dimensions_of_bonding": 3, "is_polar": false, "nearest_neighbours_Å": {"Ga–Ga": 2.7, "Mg–Ag": 2.79, "Mg–Ga": 2.8}, "neighbours": {"Mg1": "3 Ga (2 at 2.82 and 1 at 2.93 Å), 2 Ag at 2.82 and 3.19 Å and 7 Mg at 3.04 to 3.29 Å", "Mg2": "3 Ag (1 at 2.86 and 2 at 3.00 Å), 3 Ga (1 at 2.88 and 2 at 2.97 Å) and 8 Mg at 3.15 to 3.32 Å", "Mg3": "3 Ag (2 at 2.79 and 1 at 2.86 Å), 2 Ga at 2.80 and 3.22 Å and 7 Mg at 3.04 to 3.32 Å", "Ag": "8 Mg at 2.79 to 3.19 Å and 1 Ag at 2.81 Å", "Ga": "1 Ga at 2.70 Å and 8 Mg at 2.80 to 3.22 Å"}, "shortest_distances_of_other_pairs_Å": {"Ag–Ga": 3.5}, "lowest_mixture_of_other_formulas": [{"formula": "Mg2Ga", "space_group": "P-62c", "share_of_atoms": 0.6, "formation_energy_eV_per_atom": -0.154, "structure_is_from": "the Materials Project"}, {"formula": "MgAg", "space_group": "Pm-3m", "share_of_atoms": 0.4, "formation_energy_eV_per_atom": -0.211, "structure_is_from": "the Materials Project"}], "energy_above_that_mixture_meV_per_atom": 61}, "notes_on_the_results": {"notes": ["DFT reaches this structure both by itself and after a learned potential has taken the relaxation's first steps. No distortion of lower symmetry was looked for, except any that an order of spins or orbitals brings, so the crystal may be unstable against one.", "No moments survive from a start with parallel spins."]}, "run_times": {"relaxation_and_ground_state": ["The learned potential PET-MAD, first guess at the structure, which DFT may not use (10 atoms): 25 s on 4 vCPUs (AMD EPYC).", "r²SCAN single point, 3 runs (10 atoms): from 11 s (192 k-points, light settings) to 12 s (48 k-points, spin-polarised) on 4 vCPUs (AMD EPYC), summing to 35 s.", "r²SCAN single point, 2 runs (10 atoms): 8 s (192 k-points, spin-polarised, light settings) and 11 s (480 k-points) on 16 vCPUs (AMD EPYC).", "r²SCAN relaxation, 5 runs (10 atoms): from 7 s (72 k-points, 5 steps) to 24 s (225 k-points, 16 steps) on 16 vCPUs (AMD EPYC), summing to 76 s.", "r²SCAN single point with band energies (10 atoms, 240 k-points, bands at 343 k-points): 16 s on 16 vCPUs (AMD EPYC).", "Together these used 34 vCPU-minutes."]}}